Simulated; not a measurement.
{"formula": "Ti2Ir", "space_group": "I4/mmm", "property": "surface energy and work function", "of": {"face": "(1 1 0)", "termination": "Ti2Ir, with Ti2Ir at 2.17 Å beneath it as cut"}, "method": {"name": "r²SCAN on a slab", "program": "dft", "known_error": "In our r²SCAN tests, work functions were 0.2 eV too low on average and up to 0.7 (37 faces of 16 crystals), and five elements' mean surface energies within 21% of measurement; compounds' are untested."}, "notes": ["The surface stress is rough: in our test on one face of a metal, it went from 0.8 to 1.9 N/m with the mesh and the thickness.", "The cut breaks 28.4 Ti–Ti (2.76 to 3.06 Å), 18.9 Ti–Ir (2.68 Å) and 9.5 Ir–Ir (3.06 Å) bonds per nm², for the two new faces together.", "The slab is bare and stoichiometric. A learned potential (PET-OMat) chose its cut and starting positions, from which r²SCAN relaxed it. A reconstruction may have been missed, and no other thickness was tried.", "The values leave out spin–orbit coupling."], "caution": "The crystal's structure or ground state is in some doubt; see the notes after the results.", "values": {"surface_energy_J_per_m2": 2.3, "work_function_eV": 4.19, "tensile_surface_stress_averaged_over_directions_N_per_m": 2.2, "outer_atoms_move_out_from_slab_middle_A": {"Ti": 0.02, "Ir": -0.12}}, "structure": {"cell": {"a": 3.061, "c": 9.756}, "sites": [["Ti", "4e", 0, 0, 0.3378], ["Ir", "2a", 0, 0, 0]], "relaxed_in": "r²SCAN", "starting_structure": "a calculated one, made by putting other elements into a structure from the Materials Project or the Crystallography Open Database and relaxing it with the learned potential PET-OMat", "slab": {"atoms": 21, "thickness_A": 15.2, "surface_cell": {"a": 4.33, "b": 5.34, "gamma": 113.9}}}, "ground_state": {"method": "r²SCAN", "program": "dft", "energy_above_hull_meV_per_atom": 0, "magnetic_order": "none"}, "notes_on_the_results": {"notes": ["The remaining notes are on the crystal's structure and ground state.", "Learned potentials relaxed some other structures of this formula and put them higher, and DFT didn't calculate them, so one may still be lower."]}, "run_times": {"this_property": ["The learned potential PET-OMat, first guess at the structure, which DFT may not use (3 atoms): 11 s on 4 vCPUs (Intel Xeon).", "The learned potential PET-OMat, screening and relaxations of candidate slabs, 3 runs (at most 112 atoms): from 16 s (1 face) to 84 s (13 faces) on 16 vCPUs, summing to 2.0 min.", "r²SCAN relaxation in a fixed cell, 2 runs (cell with vacuum): 21 s (21 atoms, 81 k-points, 4 steps) and 42 s (15 atoms, 84 k-points, 5 steps) on 16 vCPUs (AMD EPYC).", "r²SCAN relaxation in a fixed cell, 2 runs (cell with vacuum): 29 s (9 atoms, 144 k-points, 6 steps) and 66 s (18 atoms, 81 k-points, 4 steps) on 4 vCPUs (Intel Xeon 6975P-C).", "r²SCAN single point, 2 runs (cell with vacuum): 20 s (15 atoms, 198 k-points) and 42 s (21 atoms, 169 k-points) on 16 vCPUs.", "r²SCAN single point, 6 runs: from 16 s (3 atoms, 4,536 k-points) to 78 s (18 atoms, 169 k-points, cell with vacuum) on 4 vCPUs, summing to 4.3 min.", "Together these used 90 vCPU-minutes.", "These runs were for 4 cuts of its faces together."]}}